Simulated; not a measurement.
{"formula": "HfPd7P2", "space_group": "I4/mmm", "property": "Bader charges", "method": {"name": "r²SCAN, with Bader's analysis of the density", "program": "our DFT code", "known_error": "In our tests on over 100 crystals, our DFT code's and VASP's mean charges of an element differed by 0.01 e in the median, and by about 0.3 e at most, in perchlorates, where our DFT code's match a calculation with all the electrons."}, "notes": ["Sites are numbered by element in the order of the structure's list, and are given only where an element's atoms differ by 0.05 e or more.", "A Bader charge is not an oxidation state: in a salt it's usually smaller, and in an alloy it also counts how the atoms share the space.", "Our own script averages the atoms' charges, and gives any maximum of the density on a bond between two like atoms of a non-metal or metalloid to those atoms.", "Electrons between the atoms, as in an electride, count as an atom's unless the density has a maximum there.", "The values leave out spin–orbit coupling."], "structure": {"cell": {"a": 4.001, "c": 19.327}, "sites": [["Hf", "2a", 0, 0, 0], ["Pd", "2b", 0, 0, 0.5], ["Pd", "4d", 0, 0.5, 0.25], ["Pd", "8g", 0, 0.5, 0.1035], ["P", "4e", 0, 0, 0.3242]], "relaxed_in": "r²SCAN", "starting_structure": "a calculated one from the Alexandria database"}, "values": {"mean_charges_e": {"Hf": 1.88, "Pd": -0.26, "P": -0.04}, "charges_of_unlike_sites_e": {"Pd1": -0.58, "Pd2": 0.03, "Pd3": -0.32}, "mean_basin_volumes_Å3": {"Hf": 12.5, "Pd": 16.5, "P": 13.2}}, "ground_state": {"method": "r²SCAN", "program": "our DFT code", "energy_above_hull_meV_per_atom": 16, "magnetic_order": "none"}, "run_times": {"this_property": ["Our DFT code, r²SCAN single point with Bader charges (10 atoms, 576 k-points): 25 s on 4 vCPUs (AMD EPYC)."]}}